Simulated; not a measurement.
{"formula": "Nb2Ni4Zn3", "space_group": "P-3m1", "property": "electric field gradients and quadrupole couplings", "method": {"name": "r²SCAN", "program": "our DFT code", "known_error": "In our tests on 74 crystals, 83 quadrupole couplings of various elements lay typically 10% from the measured ones, and within 25% four times in five, though small ones can be far off."}, "notes": ["The gradients are for atoms at rest. Vzz is the tensor's principal value of largest size. A coupling is the size of eQVzz/h, for the isotope's tabulated quadrupole moment Q (Stone, IAEA, INDC(NDS)-0833, 2021). A site's number counts its element's sites in the structure's order."], "caution": "Some of these results are doubtful; see the notes after them.", "values": {"sites": {"Nb": {"Vzz_1e21_V_per_m2": 1.96, "asymmetry": 0.0, "Vzz_axis": "along c (along its bonds to Ni and Zn)", "isotope": "93Nb", "quadrupole_coupling_size_MHz": 15.2, "highest_NQR_line_MHz": 2.53}, "Ni1": {"Vzz_1e21_V_per_m2": 0.86, "asymmetry": 0.0, "isotope": "61Ni", "quadrupole_coupling_size_MHz": 3.37, "highest_NQR_line_MHz": 1.68}, "Ni2": {"Vzz_1e21_V_per_m2": 1.43, "asymmetry": 0.0, "isotope": "61Ni", "quadrupole_coupling_size_MHz": 5.61, "highest_NQR_line_MHz": 2.8}, "Zn1": {"Vzz_1e21_V_per_m2": 1.83, "asymmetry": 0.0, "isotope": "67Zn", "quadrupole_coupling_size_MHz": 5.39, "highest_NQR_line_MHz": 1.62}, "Zn2": {"Vzz_1e21_V_per_m2": 0.26, "asymmetry": 0.0, "isotope": "67Zn", "quadrupole_coupling_size_MHz": 0.753, "highest_NQR_line_MHz": 0.226}}}, "structure": {"cell": {"a": 4.165, "c": 7.801}, "sites": [["Nb", "2d", "1/3", "2/3", 0.2186], ["Ni", "2c", 0, 0, 0.3458], ["Ni", "2d", "1/3", "2/3", 0.8989], ["Zn", "1a", 0, 0, 0], ["Zn", "2d", "1/3", "2/3", 0.5732]], "relaxed_in": "r²SCAN", "starting_structure": "a calculated one from the Alexandria database"}, "ground_state": {"method": "r²SCAN", "program": "our DFT code", "energy_above_hull_meV_per_atom": 83, "magnetic_order": "none"}, "notes_on_the_results": {"notes": ["By Löwdin's projections, Nb's d orbitals hold 4.73 electrons, and dxy + dx²−y² − (dxz + dyz)/2 − dz² is −0.03, with z along the axis of Vzz. These counts move charge from anions to cations, so they compare only between sites with like neighbours, and to about 0.03 electron. A positive imbalance makes Vzz more positive, but uneven p orbitals, which aren't counted, often outweigh it.", "The gradient at Ni1 and Ni2 is less sure than the known error says. In our repeats of gradients over 0.3 × 10²¹ V/m² that passed our other checks, our DFT code's and VASP's sizes differed by over a quarter at 17 of 48 sites of Ni and 12 of 44 of Ir, against 4% of all others.", "At Ni1, Ni2, Zn1 and Zn2, a coarser mesh of k-points may change the gradient by up to a quarter, or by 0.04 × 10²¹ V/m² where it is small."]}, "run_times": {"this_property": ["Our DFT code, r²SCAN single point with electric field gradients, 2 runs (9 atoms): 13 s (1,800 k-points) and 33 s (4,400 k-points) on 16 vCPUs.", "Our DFT code, r²SCAN single point (9 atoms, 972 k-points): 27 s on 4 vCPUs (AMD EPYC).", "Together these used 14 vCPU-minutes."]}}